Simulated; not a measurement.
{"formula": "MoCoIr2", "space_group": "Amm2", "property": "plasma frequency and Fermi velocity", "method": {"name": "r²SCAN", "program": "The DFT code and BoltzTraP2 26.3.1", "known_error": "In our tests on 28 metals, its plasma frequencies missed the measured ones by 13% in the median and were mostly too high, most of all in the magnets Fe and FeSn, at 1.7 and 2.6 times the measured."}, "notes": ["BoltzTraP2 interpolated the bands from 1089 irreducible k-points. The sums over the Fermi surface are at 300 K, without spin–orbit coupling. The plasma frequency is Drude's, unscreened. All electrons are taken to have one mean free path λ, which isn't calculated. Correlations that make electrons heavier are left out.", "These are the figures of the magnetic order that is given, and can change much with that order.", "The remaining notes are on the crystal's structure and ground state.", "r²SCAN puts the magnetic metals Cr, Fe and Co too low in energy beside many of their compounds, so one that has been made can seem unstable, most of all where that element is among its competing phases.", "r²SCAN can give a metal moments that are too large, or that the real one lacks, and can choose the wrong order."], "values": {"plasma_frequency_eV": 2.86, "rms_fermi_velocity_1e5_m_per_s": 2.67, "resistivity_times_mean_free_path_1e-16_ohm_m2": 18.4, "lowest_plasma_frequency_eV": 2.38, "highest_plasma_frequency_eV": 3.47, "resistivity_times_mean_free_path_along_best_axis_1e-16_ohm_m2": 13.0, "resistivity_times_mean_free_path_along_worst_axis_1e-16_ohm_m2": 28.2}, "structure": {"cell": {"a": 4.307, "b": 5.437, "c": 9.343}, "sites": [["Mo", "2a", 0, 0, 0], ["Mo", "2b", 0.5, 0, 0.3296], ["Co", "4d", 0, 0.2479, 0.2485], ["Ir", "2a", 0, 0, 0.4976], ["Ir", "2b", 0.5, 0, 0.8333], ["Ir", "4e", 0.5, 0.2501, 0.5893]], "relaxed_in": "r²SCAN", "starting_structure": "a calculated one from the Open Quantum Materials Database"}, "ground_state": {"method": "r²SCAN", "program": "dft", "energy_above_hull_meV_per_atom": 43, "magnetic_order": "antiferromagnetic"}, "notes_on_the_results": {"notes": ["The plasma frequency is 3.47 eV along b, 2.61 along a and 2.38 along c, with a root mean square of 2.86. On their own k-mesh, these sums have 0.60 states per eV and atom at the Fermi level.", "The resistivity times λ is 13.0 × 10⁻¹⁶ Ω m² along b, 19.6 along a and 28.2 along c, with a harmonic mean of 18.4."]}, "run_times": {"this_property": ["r²SCAN single point with band energies, 10 runs (16 atoms, 432 k-points, spin-polarised): from 41 s (bands at 175 k-points) to 2.0 min (bands at 320 k-points) on 16 vCPUs, summing to 14 min.", "BoltzTraP2, band interpolation and Boltzmann transport, 4 runs (16 atoms): from 3 s (22 bands, 72 irreducible k-points) to 10 s (22 bands, 1,089 irreducible k-points) on 4 vCPUs (AMD EPYC), summing to 23 s.", "Together these used 3.7 vCPU-hours."]}}